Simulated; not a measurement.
{"material": "amorphous Y₀.₈Zn₀.₂O₁.₄ on GaN", "family": "amorphous insulators on GaN and silicon carbide", "design": {"channel": "GaN", "host": "Y", "guest": "Zn", "share": 0.2, "nitrogen": 0}, "what": "one periodic stack of amorphous Y₀.₈Zn₀.₂O₁.₄ and GaN(0001), with two interfaces", "formula": "Ga120Y36Zn9H18N120O72", "method": "Quenched from the melt with the learned potential PET-MAD, and partly relaxed in r²SCAN with the channel's inner planes held. The barriers use this stack's line-up, HSE06 edges for the channel, and dielectric-dependent PBE0 edges for the vibrating glass. The channel is two mirrored halves, whose backs are capped with hydrogen and face each other across a gap.", "check_against_measurements": {"summary": "Barriers for holes were compared with 18 photoemission values from three groups, mostly of simple oxides on GaN. A change of insulator within one group's values was 0.63 eV off, against 1.03 eV for predicting no change, but among the metal oxides alone it was hardly better than predicting no change. Barriers for electrons failed the same check (1.6 eV off, no better than no change), and oxynitrides, the interface's own dipole and the other properties are unchecked.", "properties": {"barrier for holes": {"bar": "missed, with an error in a change of 0.63 eV, where 0.5 was allowed and predicting no change gives 1.03", "least_change_taken_as_resolved": "0.65 eV"}}, "failed": {"barrier for electrons": "an error in a change of 1.63 eV, against a bar of 0.50 and 1.60 for predicting no change"}}, "known_limit": "Against 12 measured cases on GaN and SiC, ten of this method's conduction edges were within about 0.8 eV, as often high as low. MgO's was about 3 eV too low, and that of an oxide of Al and Ti 1.5 eV too high. So a change in the barrier for electrons between insulators was no better than predicting none.", "caveats": ["By our own rule, a cell is partly crystallised if its cations' strongest Bragg peak is over half a perfect crystal's. Glassy ones have 0.15 to 0.4 of it, and some lie between.", "The hybrid's gaps of these glasses can miss those of real films by about 2 eV either way. Silica's is 9.9 eV against a measured 8.9 (Afanas'ev and Stesmans, 2000), and MgO's barriers on GaN are 2.3 eV for holes and 0.1 for electrons, against a measured 1.2 and 2.8 (Supardan and colleagues, 2019)."], "quench_ps": 13.8, "partly_crystallised": false, "strongest_bragg_peak_of_the_cations": 0.342, "barriers_ev": {"electrons": 1.217, "holes": 0.96}, "r2scan_gap_at_one_k_point_ev": 2.357, "largest_force_left_ev_angstrom": 0.095, "structure_from_learned_potential": {"lattice_angstrom": [[9.567, 5.524, 0.0], [-9.567, 5.524, 0.0], [0.0, 0.0, 47.383]], "sites_fractional": [["Ga", 0.0047, 0.5042, 0.5897], ["Ga", 0.1716, 0.8349, 0.5924], ["Ga", 0.999, 0.0019, 0.5952], ["Ga", 0.1723, 0.3363, 0.5926], ["Ga", 0.3345, 0.669, 0.5916], ["Ga", 0.3292, 0.1631, 0.5916], ["Ga", 0.498, 0.5005, 0.589], ["Ga", 0.6658, 0.8436, 0.5925], ["Ga", 0.5014, 0.0086, 0.5912], ["Ga", 0.6654, 0.3392, 0.593], ["Ga", 0.8346, 0.6766, 0.5896], ["Ga", 0.8345, 0.1696, 0.5932], ["N", 0.1701, 0.6702, 0.5775], ["N", 0.3339, 0.0019, 0.5775], ["N", 0.1637, 0.1664, 0.5791], ["N", 0.3329, 0.5028, 0.5776], ["N", 0.4998, 0.8395, 0.5786], ["N", 0.4976, 0.3321, 0.5784], ["N", 0.6645, 0.6733, 0.578], ["N", 0.8354, 0.0042, 0.5794], ["N", 0.6714, 0.1752, 0.5791], ["N", 0.8332, 0.5049, 0.5788], ["N", 0.0056, 0.8401, 0.579], ["N", 0.0022, 0.3335, 0.579], ["Ga", 0.1677, 0.6679, 0.5369], ["Ga", 0.3333, 0.0, 0.537], ["Ga", 0.1657, 0.1662, 0.5379], ["Ga", 0.3324, 0.5002, 0.5368], ["Ga", 0.5001, 0.834, 0.5374], ["Ga", 0.4997, 0.3323, 0.5372], ["Ga", 0.6664, 0.6681, 0.5369], ["Ga", 0.8342, 0.0006, 0.5379], ["Ga", 0.6678, 0.168, 0.5376], ["Ga", 0.8328, 0.5001, 0.5373], ["Ga", 0.0019, 0.8355, 0.5377], ["Ga", 0.0003, 0.3325, 0.5376], ["N", 0.0, 0.5, 0.5238], ["N", 0.1667, 0.8333, 0.5238], ["N", 0.0, 0.0, 0.5238], ["N", 0.1667, 0.3333, 0.5238], ["N", 0.3333, 0.6667, 0.5238], ["N", 0.3333, 0.1667, 0.5238], ["N", 0.5, 0.5, 0.5238], ["N", 0.6667, 0.8333, 0.5238], ["N", 0.5, 0.0, 0.5238], ["N", 0.6667, 0.3333, 0.5238], ["N", 0.8333, 0.6667, 0.5238], ["N", 0.8333, 0.1667, 0.5238], ["Ga", 0.0, 0.5, 0.4825], ["Ga", 0.1667, 0.8333, 0.4825], ["Ga", 0.0, 0.0, 0.4825], ["Ga", 0.1667, 0.3333, 0.4825], ["Ga", 0.3333, 0.6667, 0.4825], ["Ga", 0.3333, 0.1667, 0.4825], ["Ga", 0.5, 0.5, 0.4825], ["Ga", 0.6667, 0.8333, 0.4825], ["Ga", 0.5, 0.0, 0.4825], ["Ga", 0.6667, 0.3333, 0.4825], ["Ga", 0.8333, 0.6667, 0.4825], ["Ga", 0.8333, 0.1667, 0.4825], ["N", 0.1667, 0.6667, 0.469], ["N", 0.3333, 1.0, 0.469], ["N", 0.1667, 0.1667, 0.469], ["N", 0.3333, 0.5, 0.469], ["N", 0.5, 0.8333, 0.469], ["N", 0.5, 0.3333, 0.469], ["N", 0.6667, 0.6667, 0.469], ["N", 0.8333, 1.0, 0.469], ["N", 0.6667, 0.1667, 0.469], ["N", 0.8333, 0.5, 0.469], ["N", 0.0, 0.8333, 0.469], ["N", 1.0, 0.3333, 0.469], ["Ga", 0.1667, 0.6667, 0.4277], ["Ga", 0.3333, 1.0, 0.4277], ["Ga", 0.1667, 0.1667, 0.4277], ["Ga", 0.3333, 0.5, 0.4277], ["Ga", 0.5, 0.8333, 0.4277], ["Ga", 0.5, 0.3333, 0.4277], ["Ga", 0.6667, 0.6667, 0.4277], ["Ga", 0.8333, 1.0, 0.4277], ["Ga", 0.6667, 0.1667, 0.4277], ["Ga", 0.8333, 0.5, 0.4277], ["Ga", 0.0, 0.8333, 0.4277], ["Ga", 1.0, 0.3333, 0.4277], ["N", 0.0, 0.5, 0.4142], ["N", 0.1667, 0.8333, 0.4142], ["N", 0.0, 0.0, 0.4142], ["N", 0.1667, 0.3333, 0.4142], ["N", 0.3333, 0.6667, 0.4142], ["N", 0.3333, 0.1667, 0.4142], ["N", 0.5, 0.5, 0.4142], ["N", 0.6667, 0.8333, 0.4142], ["N", 0.5, 0.0, 0.4142], ["N", 0.6667, 0.3333, 0.4142], ["N", 0.8333, 0.6667, 0.4142], ["N", 0.8333, 0.1667, 0.4142], ["Ga", 0.0, 0.5, 0.3729], ["Ga", 0.1667, 0.8333, 0.3729], ["Ga", 0.0, 0.0, 0.3729], ["Ga", 0.1667, 0.3333, 0.3729], ["Ga", 0.3333, 0.6667, 0.3729], ["Ga", 0.3333, 0.1667, 0.3729], ["Ga", 0.5, 0.5, 0.3729], ["Ga", 0.6667, 0.8333, 0.3729], ["Ga", 0.5, 0.0, 0.3729], ["Ga", 0.6667, 0.3333, 0.3729], ["Ga", 0.8333, 0.6667, 0.3729], ["Ga", 0.8333, 0.1667, 0.3729], ["N", 0.1667, 0.6667, 0.3594], ["N", 0.3333, 1.0, 0.3594], ["N", 0.1667, 0.1667, 0.3594], ["N", 0.3333, 0.5, 0.3594], ["N", 0.5, 0.8333, 0.3594], ["N", 0.5, 0.3333, 0.3594], ["N", 0.6667, 0.6667, 0.3594], ["N", 0.8333, 1.0, 0.3594], ["N", 0.6667, 0.1667, 0.3594], ["N", 0.8333, 0.5, 0.3594], ["N", 0.0, 0.8333, 0.3594], ["N", 1.0, 0.3333, 0.3594], ["H", 0.3333, 1.0, 0.3379], ["H", 0.1667, 0.1667, 0.3379], ["H", 0.3333, 0.5, 0.3379], ["H", 0.5, 0.8333, 0.3379], ["H", 0.6667, 0.6667, 0.3379], ["H", 0.6667, 0.1667, 0.3379], ["H", 0.8333, 0.5, 0.3379], ["H", 0.0, 0.8333, 0.3379], ["H", 1.0, 0.3333, 0.3379], ["Ga", 0.0003, 0.4973, 0.0074], ["Ga", 0.1648, 0.8326, 0.9964], ["Ga", 0.9979, 0.001, 0.9997], ["Ga", 0.179, 0.3432, 0.9997], ["Ga", 0.3354, 0.6711, 0.9954], ["Ga", 0.3313, 0.1672, 0.9996], ["Ga", 0.505, 0.5002, 0.9998], ["Ga", 0.6625, 0.8272, 0.9993], ["Ga", 0.4991, 0.0003, 0.007], ["Ga", 0.6722, 0.3318, 0.0008], ["Ga", 0.8324, 0.6701, 0.9997], ["Ga", 0.8281, 0.1594, 0.9993], ["N", 0.1683, 0.6674, 0.0119], ["N", 0.3299, 0.9975, 0.0131], ["N", 0.1662, 0.1693, 0.0135], ["N", 0.3416, 0.5108, 0.0132], ["N", 0.4973, 0.8324, 0.0134], ["N", 0.5024, 0.3305, 0.0135], ["N", 0.667, 0.6651, 0.0147], ["N", 0.829, 0.9951, 0.0137], ["N", 0.6675, 0.1642, 0.015], ["N", 0.8355, 0.5023, 0.0142], ["N", 0.0036, 0.8362, 0.0129], ["N", 0.9995, 0.3291, 0.0132], ["Ga", 0.1698, 0.6695, 0.0546], ["Ga", 0.331, 0.9998, 0.055], ["Ga", 0.1663, 0.1668, 0.0545], ["Ga", 0.3351, 0.5022, 0.0542], ["Ga", 0.4998, 0.831, 0.055], ["Ga", 0.4999, 0.3332, 0.0545], ["Ga", 0.6666, 0.6662, 0.055], ["Ga", 0.8328, 0.9986, 0.0545], ["Ga", 0.6682, 0.1676, 0.056], ["Ga", 0.8321, 0.501, 0.0557], ["Ga", 0.0006, 0.834, 0.0541], ["Ga", 0.0002, 0.3307, 0.0552], ["N", 0.0, 0.5, 0.0683], ["N", 0.1667, 0.8333, 0.0683], ["N", 0.0, 0.0, 0.0683], ["N", 0.1667, 0.3333, 0.0683], ["N", 0.3333, 0.6667, 0.0683], ["N", 0.3333, 0.1667, 0.0683], ["N", 0.5, 0.5, 0.0683], ["N", 0.6667, 0.8333, 0.0683], ["N", 0.5, 0.0, 0.0683], ["N", 0.6667, 0.3333, 0.0683], ["N", 0.8333, 0.6667, 0.0683], ["N", 0.8333, 0.1667, 0.0683], ["Ga", 0.0, 0.5, 0.1096], ["Ga", 0.1667, 0.8333, 0.1096], ["Ga", 0.0, 0.0, 0.1096], ["Ga", 0.1667, 0.3333, 0.1096], ["Ga", 0.3333, 0.6667, 0.1096], ["Ga", 0.3333, 0.1667, 0.1096], ["Ga", 0.5, 0.5, 0.1096], ["Ga", 0.6667, 0.8333, 0.1096], ["Ga", 0.5, 0.0, 0.1096], ["Ga", 0.6667, 0.3333, 0.1096], ["Ga", 0.8333, 0.6667, 0.1096], ["Ga", 0.8333, 0.1667, 0.1096], ["N", 0.1667, 0.6667, 0.1231], ["N", 0.3333, 1.0, 0.1231], ["N", 0.1667, 0.1667, 0.1231], ["N", 0.3333, 0.5, 0.1231], ["N", 0.5, 0.8333, 0.1231], ["N", 0.5, 0.3333, 0.1231], ["N", 0.6667, 0.6667, 0.1231], ["N", 0.8333, 1.0, 0.1231], ["N", 0.6667, 0.1667, 0.1231], ["N", 0.8333, 0.5, 0.1231], ["N", 0.0, 0.8333, 0.1231], ["N", 1.0, 0.3333, 0.1231], ["Ga", 0.1667, 0.6667, 0.1644], ["Ga", 0.3333, 1.0, 0.1644], ["Ga", 0.1667, 0.1667, 0.1644], ["Ga", 0.3333, 0.5, 0.1644], ["Ga", 0.5, 0.8333, 0.1644], ["Ga", 0.5, 0.3333, 0.1644], ["Ga", 0.6667, 0.6667, 0.1644], ["Ga", 0.8333, 1.0, 0.1644], ["Ga", 0.6667, 0.1667, 0.1644], ["Ga", 0.8333, 0.5, 0.1644], ["Ga", 0.0, 0.8333, 0.1644], ["Ga", 1.0, 0.3333, 0.1644], ["N", 0.0, 0.5, 0.1779], ["N", 0.1667, 0.8333, 0.1779], ["N", 0.0, 0.0, 0.1779], ["N", 0.1667, 0.3333, 0.1779], ["N", 0.3333, 0.6667, 0.1779], ["N", 0.3333, 0.1667, 0.1779], ["N", 0.5, 0.5, 0.1779], ["N", 0.6667, 0.8333, 0.1779], ["N", 0.5, 0.0, 0.1779], ["N", 0.6667, 0.3333, 0.1779], ["N", 0.8333, 0.6667, 0.1779], ["N", 0.8333, 0.1667, 0.1779], ["Ga", 0.0, 0.5, 0.2193], ["Ga", 0.1667, 0.8333, 0.2193], ["Ga", 0.0, 0.0, 0.2193], ["Ga", 0.1667, 0.3333, 0.2193], ["Ga", 0.3333, 0.6667, 0.2193], ["Ga", 0.3333, 0.1667, 0.2193], ["Ga", 0.5, 0.5, 0.2193], ["Ga", 0.6667, 0.8333, 0.2193], ["Ga", 0.5, 0.0, 0.2193], ["Ga", 0.6667, 0.3333, 0.2193], ["Ga", 0.8333, 0.6667, 0.2193], ["Ga", 0.8333, 0.1667, 0.2193], ["N", 0.1667, 0.6667, 0.2328], ["N", 0.3333, 1.0, 0.2328], ["N", 0.1667, 0.1667, 0.2328], ["N", 0.3333, 0.5, 0.2328], ["N", 0.5, 0.8333, 0.2328], ["N", 0.5, 0.3333, 0.2328], ["N", 0.6667, 0.6667, 0.2328], ["N", 0.8333, 1.0, 0.2328], ["N", 0.6667, 0.1667, 0.2328], ["N", 0.8333, 0.5, 0.2328], ["N", 0.0, 0.8333, 0.2328], ["N", 1.0, 0.3333, 0.2328], ["H", 0.3333, 1.0, 0.2543], ["H", 0.1667, 0.1667, 0.2543], ["H", 0.3333, 0.5, 0.2543], ["H", 0.5, 0.8333, 0.2543], ["H", 0.6667, 0.6667, 0.2543], ["H", 0.6667, 0.1667, 0.2543], ["H", 0.8333, 0.5, 0.2543], ["H", 0.0, 0.8333, 0.2543], ["H", 1.0, 0.3333, 0.2543], ["Y", 0.7398, 0.2087, 0.9255], ["Y", 0.0345, 0.5561, 0.7101], ["O", 0.5095, 0.0837, 0.9258], ["Y", 0.3866, 0.8515, 0.6547], ["O", 0.1627, 0.4924, 0.6875], ["O", 0.3444, 0.7034, 0.9568], ["O", 0.8239, 0.692, 0.6285], ["O", 0.9528, 0.9071, 0.8554], ["Zn", 0.7164, 0.3811, 0.7084], ["Zn", 0.4464, 0.1195, 0.8881], ["O", 0.123, 0.534, 0.7508], ["O", 0.8097, 0.0698, 0.7576], ["O", 0.5367, 0.3581, 0.7821], ["O", 0.4991, 0.5012, 0.6285], ["O", 0.1741, 0.2976, 0.8561], ["O", 0.6263, 0.9883, 0.6817], ["Y", 0.7974, 0.8405, 0.9335], ["O", 0.9909, 0.9946, 0.6346], ["O", 0.4399, 0.8568, 0.8804], ["O", 0.4486, 0.3052, 0.8981], ["Y", 0.6643, 0.4404, 0.8722], ["O", 0.2011, 0.5919, 0.8434], ["O", 0.2567, 0.9699, 0.8964], ["Y", 0.1556, 0.0036, 0.9343], ["Y", 0.9317, 0.6002, 0.9333], ["O", 0.3453, 0.4775, 0.7987], ["O", 0.8406, 0.3386, 0.7978], ["O", 0.5059, 0.4781, 0.9616], ["O", 0.1066, 0.2353, 0.7496], ["O", 0.967, 0.3672, 0.9219], ["Y", 0.9909, 0.5223, 0.8267], ["O", 0.8548, 0.3843, 0.6792], ["Y", 0.9373, 0.299, 0.7616], ["O", 0.3142, 0.1463, 0.6303], ["Zn", 0.651, 0.6766, 0.6371], ["Y", 0.8335, 0.9933, 0.6645], ["O", 0.7724, 0.0165, 0.8381], ["O", 0.9255, 0.947, 0.7902], ["O", 0.9542, 0.6274, 0.7906], ["O", 0.3694, 0.4615, 0.7401], ["O", 0.5186, 0.0489, 0.7398], ["Y", 0.4156, 0.0234, 0.7785], ["O", 0.5302, 0.4819, 0.8461], ["O", 0.1712, 0.833, 0.9577], ["O", 0.3083, 0.4978, 0.897], ["O", 0.4208, 0.4748, 0.6826], ["Y", 0.9716, 0.1052, 0.866], ["O", 0.6203, 0.7111, 0.905], ["Y", 0.1014, 0.4722, 0.8864], ["O", 0.279, 0.0946, 0.7567], ["Y", 0.7264, 0.1854, 0.8332], ["O", 0.7013, 0.3213, 0.9636], ["O", 0.1945, 0.3517, 0.6315], ["O", 0.6603, 0.3542, 0.6329], ["Zn", 0.1113, 0.7374, 0.7663], ["Y", 0.6322, 0.8568, 0.8729], ["O", 0.2924, 0.7951, 0.7814], ["O", 0.5145, 0.7478, 0.8309], ["Y", 0.3517, 0.8219, 0.8363], ["Y", 0.3343, 0.8446, 0.9222], ["Y", 0.9375, 0.7922, 0.8159], ["O", 0.8204, 0.1432, 0.9613], ["O", 0.1998, 0.3775, 0.9622], ["Y", 0.2001, 0.3247, 0.7058], ["Zn", 0.5555, 0.5143, 0.8073], ["O", 0.6283, 0.7869, 0.9623], ["O", 0.741, 0.4337, 0.9139], ["O", 0.0193, 0.8064, 0.742], ["O", 0.6659, 0.8493, 0.6323], ["O", 0.9254, 0.3379, 0.856], ["O", 0.5093, 0.0301, 0.6298], ["O", 0.3473, 0.6719, 0.6306], ["O", 0.8334, 0.168, 0.6333], ["Y", 0.1576, 0.9768, 0.6566], ["O", 0.3254, 0.1574, 0.9613], ["Y", 0.4431, 0.5962, 0.9353], ["Zn", 0.2781, 0.2982, 0.8898], ["O", 0.1085, 0.1462, 0.9071], ["Y", 0.6675, 0.1804, 0.6581], ["Y", 0.0621, 0.8057, 0.875], ["O", 0.6095, 0.2221, 0.8651], ["Y", 0.4462, 0.3174, 0.6566], ["O", 0.8771, 0.5985, 0.8517], ["Y", 0.0267, 0.2213, 0.9406], ["Y", 0.8693, 0.5493, 0.649], ["Y", 0.9858, 0.9994, 0.7481], ["Y", 0.6469, 0.9548, 0.7279], ["O", 0.8279, 0.8899, 0.7088], ["O", 0.7039, 0.5482, 0.724], ["O", 0.552, 0.2517, 0.6891], ["Y", 0.5246, 0.3135, 0.9408], ["O", 0.2873, 0.9169, 0.686], ["Zn", 0.8717, 0.7384, 0.7123], ["O", 0.8325, 0.6747, 0.9619], ["O", 0.7202, 0.6738, 0.7946], ["O", 0.844, 0.4042, 0.7377], ["Zn", 0.5287, 0.5285, 0.7169], ["Y", 0.7559, 0.4988, 0.7693], ["Y", 0.34, 0.6226, 0.7675], ["O", 0.9904, 0.0111, 0.9607], ["O", 0.1191, 0.6673, 0.9029], ["Y", 0.6927, 0.8718, 0.7976], ["O", 0.5518, 0.7879, 0.7586], ["O", 0.9602, 0.8008, 0.915], ["Y", 0.3175, 0.3019, 0.7721], ["O", 0.526, 0.0166, 0.8142], ["O", 0.0099, 0.5067, 0.6281], ["O", 0.9909, 0.1875, 0.6859], ["O", 0.8024, 0.0304, 0.902], ["O", 0.1508, 0.8229, 0.832], ["Y", 0.3514, 0.5107, 0.8459], ["Zn", 0.344, 0.5214, 0.6494], ["Y", 0.0217, 0.3475, 0.654], ["O", 0.1966, 0.8388, 0.6308], ["O", 0.9636, 0.6813, 0.6853], ["O", 0.2612, 0.1714, 0.6884], ["Y", 0.372, 0.0866, 0.714]]}, "structure_after_r2scan": {"lattice_angstrom": [[9.567, 5.524, 0.0], [-9.567, 5.524, 0.0], [0.0, 0.0, 47.383]], "sites_fractional": [["Ga", 0.002, 0.5018, 0.5897], ["Ga", 0.1716, 0.8322, 0.5924], ["Ga", 0.9985, 0.999, 0.5954], ["Ga", 0.1696, 0.3333, 0.5927], ["Ga", 0.3332, 0.6661, 0.5914], ["Ga", 0.3263, 0.1588, 0.5922], ["Ga", 0.4962, 0.4967, 0.5891], ["Ga", 0.6647, 0.8411, 0.5926], ["Ga", 0.5002, 0.006, 0.5913], ["Ga", 0.6632, 0.336, 0.5931], ["Ga", 0.8322, 0.6738, 0.5895], ["Ga", 0.8337, 0.1676, 0.5934], ["N", 0.1686, 0.667, 0.5775], ["N", 0.3331, 0.9996, 0.5775], ["N", 0.1623, 0.1641, 0.5792], ["N", 0.3316, 0.4998, 0.5776], ["N", 0.4988, 0.8373, 0.5786], ["N", 0.4953, 0.3283, 0.5785], ["N", 0.6621, 0.6706, 0.5779], ["N", 0.8347, 0.0021, 0.5796], ["N", 0.6703, 0.1726, 0.5792], ["N", 0.8307, 0.5023, 0.5787], ["N", 0.0047, 0.8374, 0.5792], ["N", 0.0006, 0.3317, 0.579], ["Ga", 0.1674, 0.6675, 0.5369], ["Ga", 0.3333, 0.9999, 0.5371], ["Ga", 0.1656, 0.1659, 0.5381], ["Ga", 0.3323, 0.4998, 0.5369], ["Ga", 0.5, 0.834, 0.5375], ["Ga", 0.4993, 0.3316, 0.5373], ["Ga", 0.6659, 0.6678, 0.5369], ["Ga", 0.8343, 0.0006, 0.5381], ["Ga", 0.6677, 0.1678, 0.5378], ["Ga", 0.8324, 0.4998, 0.5374], ["Ga", 0.0019, 0.8353, 0.5378], ["Ga", 0.0001, 0.3322, 0.5377], ["N", 0.0, 0.5, 0.5238], ["N", 0.1667, 0.8333, 0.5238], ["N", 0.0, 0.0, 0.5238], ["N", 0.1667, 0.3333, 0.5238], ["N", 0.3333, 0.6667, 0.5238], ["N", 0.3333, 0.1667, 0.5238], ["N", 0.5, 0.5, 0.5238], ["N", 0.6667, 0.8333, 0.5238], ["N", 0.5, 0.0, 0.5238], ["N", 0.6667, 0.3333, 0.5238], ["N", 0.8333, 0.6667, 0.5238], ["N", 0.8333, 0.1667, 0.5238], ["Ga", 0.0, 0.5, 0.4825], ["Ga", 0.1667, 0.8333, 0.4825], ["Ga", 0.0, 0.0, 0.4825], ["Ga", 0.1667, 0.3333, 0.4825], ["Ga", 0.3333, 0.6667, 0.4825], ["Ga", 0.3333, 0.1667, 0.4825], ["Ga", 0.5, 0.5, 0.4825], ["Ga", 0.6667, 0.8333, 0.4825], ["Ga", 0.5, 0.0, 0.4825], ["Ga", 0.6667, 0.3333, 0.4825], ["Ga", 0.8333, 0.6667, 0.4825], ["Ga", 0.8333, 0.1667, 0.4825], ["N", 0.1667, 0.6667, 0.469], ["N", 0.3333, 1.0, 0.469], ["N", 0.1667, 0.1667, 0.469], ["N", 0.3333, 0.5, 0.469], ["N", 0.5, 0.8333, 0.469], ["N", 0.5, 0.3333, 0.469], ["N", 0.6667, 0.6667, 0.469], ["N", 0.8333, 1.0, 0.469], ["N", 0.6667, 0.1667, 0.469], ["N", 0.8333, 0.5, 0.469], ["N", 0.0, 0.8333, 0.469], ["N", 1.0, 0.3333, 0.469], ["Ga", 0.1667, 0.6667, 0.4277], ["Ga", 0.3333, 1.0, 0.4277], ["Ga", 0.1667, 0.1667, 0.4277], ["Ga", 0.3333, 0.5, 0.4277], ["Ga", 0.5, 0.8333, 0.4277], ["Ga", 0.5, 0.3333, 0.4277], ["Ga", 0.6667, 0.6667, 0.4277], ["Ga", 0.8333, 1.0, 0.4277], ["Ga", 0.6667, 0.1667, 0.4277], ["Ga", 0.8333, 0.5, 0.4277], ["Ga", 0.0, 0.8333, 0.4277], ["Ga", 1.0, 0.3333, 0.4277], ["N", 0.0, 0.5, 0.4142], ["N", 0.1667, 0.8333, 0.4142], ["N", 0.0, 0.0, 0.4142], ["N", 0.1667, 0.3333, 0.4142], ["N", 0.3333, 0.6667, 0.4142], ["N", 0.3333, 0.1667, 0.4142], ["N", 0.5, 0.5, 0.4142], ["N", 0.6667, 0.8333, 0.4142], ["N", 0.5, 0.0, 0.4142], ["N", 0.6667, 0.3333, 0.4142], ["N", 0.8333, 0.6667, 0.4142], ["N", 0.8333, 0.1667, 0.4142], ["Ga", 0.0, 0.5, 0.3729], ["Ga", 0.1667, 0.8333, 0.3729], ["Ga", 0.0, 0.0, 0.3729], ["Ga", 0.1667, 0.3333, 0.3729], ["Ga", 0.3333, 0.6667, 0.3729], ["Ga", 0.3333, 0.1667, 0.3729], ["Ga", 0.5, 0.5, 0.3729], ["Ga", 0.6667, 0.8333, 0.3729], ["Ga", 0.5, 0.0, 0.3729], ["Ga", 0.6667, 0.3333, 0.3729], ["Ga", 0.8333, 0.6667, 0.3729], ["Ga", 0.8333, 0.1667, 0.3729], ["N", 0.1667, 0.6667, 0.3594], ["N", 0.3333, 1.0, 0.3594], ["N", 0.1667, 0.1667, 0.3594], ["N", 0.3333, 0.5, 0.3594], ["N", 0.5, 0.8333, 0.3594], ["N", 0.5, 0.3333, 0.3594], ["N", 0.6667, 0.6667, 0.3594], ["N", 0.8333, 1.0, 0.3594], ["N", 0.6667, 0.1667, 0.3594], ["N", 0.8333, 0.5, 0.3594], ["N", 0.0, 0.8333, 0.3594], ["N", 1.0, 0.3333, 0.3594], ["H", 0.3333, 1.0, 0.3379], ["H", 0.1667, 0.1667, 0.3379], ["H", 0.3333, 0.5, 0.3379], ["H", 0.5, 0.8333, 0.3379], ["H", 0.6667, 0.6667, 0.3379], ["H", 0.6667, 0.1667, 0.3379], ["H", 0.8333, 0.5, 0.3379], ["H", 0.0, 0.8333, 0.3379], ["H", 1.0, 0.3333, 0.3379], ["Ga", 0.0004, 0.4967, 0.0073], ["Ga", 0.1654, 0.8327, 0.9966], ["Ga", 0.998, 0.0007, 0.9998], ["Ga", 0.1785, 0.342, 0.9997], ["Ga", 0.3352, 0.6702, 0.9955], ["Ga", 0.3309, 0.1665, 0.9997], ["Ga", 0.5048, 0.4998, 0.9998], ["Ga", 0.6622, 0.8267, 0.9989], ["Ga", 0.4995, 1.0, 0.0066], ["Ga", 0.672, 0.3313, 0.001], ["Ga", 0.8326, 0.6699, 0.9996], ["Ga", 0.8272, 0.1584, 0.9991], ["N", 0.1685, 0.6672, 0.012], ["N", 0.3305, 0.9975, 0.0132], ["N", 0.1662, 0.1687, 0.0136], ["N", 0.3412, 0.5098, 0.0132], ["N", 0.4974, 0.832, 0.0133], ["N", 0.5022, 0.3303, 0.0135], ["N", 0.6671, 0.6649, 0.0145], ["N", 0.829, 0.9945, 0.0135], ["N", 0.6677, 0.1637, 0.0151], ["N", 0.8356, 0.5021, 0.0142], ["N", 0.0038, 0.836, 0.013], ["N", 0.9992, 0.3283, 0.0131], ["Ga", 0.1698, 0.6694, 0.0544], ["Ga", 0.3312, 0.9998, 0.0549], ["Ga", 0.1662, 0.1667, 0.0544], ["Ga", 0.3351, 0.5021, 0.0541], ["Ga", 0.5, 0.8311, 0.0548], ["Ga", 0.4997, 0.3332, 0.0544], ["Ga", 0.6665, 0.6663, 0.0547], ["Ga", 0.8326, 0.9984, 0.0543], ["Ga", 0.6681, 0.1673, 0.0559], ["Ga", 0.8322, 0.5012, 0.0555], ["Ga", 0.0006, 0.834, 0.054], ["Ga", 0.0001, 0.3304, 0.055], ["N", 0.0, 0.5, 0.0683], ["N", 0.1667, 0.8333, 0.0683], ["N", 0.0, 0.0, 0.0683], ["N", 0.1667, 0.3333, 0.0683], ["N", 0.3333, 0.6667, 0.0683], ["N", 0.3333, 0.1667, 0.0683], ["N", 0.5, 0.5, 0.0683], ["N", 0.6667, 0.8333, 0.0683], ["N", 0.5, 0.0, 0.0683], ["N", 0.6667, 0.3333, 0.0683], ["N", 0.8333, 0.6667, 0.0683], ["N", 0.8333, 0.1667, 0.0683], ["Ga", 0.0, 0.5, 0.1096], ["Ga", 0.1667, 0.8333, 0.1096], ["Ga", 0.0, 0.0, 0.1096], ["Ga", 0.1667, 0.3333, 0.1096], ["Ga", 0.3333, 0.6667, 0.1096], ["Ga", 0.3333, 0.1667, 0.1096], ["Ga", 0.5, 0.5, 0.1096], ["Ga", 0.6667, 0.8333, 0.1096], ["Ga", 0.5, 0.0, 0.1096], ["Ga", 0.6667, 0.3333, 0.1096], ["Ga", 0.8333, 0.6667, 0.1096], ["Ga", 0.8333, 0.1667, 0.1096], ["N", 0.1667, 0.6667, 0.1231], ["N", 0.3333, 1.0, 0.1231], ["N", 0.1667, 0.1667, 0.1231], ["N", 0.3333, 0.5, 0.1231], ["N", 0.5, 0.8333, 0.1231], ["N", 0.5, 0.3333, 0.1231], ["N", 0.6667, 0.6667, 0.1231], ["N", 0.8333, 1.0, 0.1231], ["N", 0.6667, 0.1667, 0.1231], ["N", 0.8333, 0.5, 0.1231], ["N", 0.0, 0.8333, 0.1231], ["N", 1.0, 0.3333, 0.1231], ["Ga", 0.1667, 0.6667, 0.1644], ["Ga", 0.3333, 1.0, 0.1644], ["Ga", 0.1667, 0.1667, 0.1644], ["Ga", 0.3333, 0.5, 0.1644], ["Ga", 0.5, 0.8333, 0.1644], ["Ga", 0.5, 0.3333, 0.1644], ["Ga", 0.6667, 0.6667, 0.1644], ["Ga", 0.8333, 1.0, 0.1644], ["Ga", 0.6667, 0.1667, 0.1644], ["Ga", 0.8333, 0.5, 0.1644], ["Ga", 0.0, 0.8333, 0.1644], ["Ga", 1.0, 0.3333, 0.1644], ["N", 0.0, 0.5, 0.1779], ["N", 0.1667, 0.8333, 0.1779], ["N", 0.0, 0.0, 0.1779], ["N", 0.1667, 0.3333, 0.1779], ["N", 0.3333, 0.6667, 0.1779], ["N", 0.3333, 0.1667, 0.1779], ["N", 0.5, 0.5, 0.1779], ["N", 0.6667, 0.8333, 0.1779], ["N", 0.5, 0.0, 0.1779], ["N", 0.6667, 0.3333, 0.1779], ["N", 0.8333, 0.6667, 0.1779], ["N", 0.8333, 0.1667, 0.1779], ["Ga", 0.0, 0.5, 0.2193], ["Ga", 0.1667, 0.8333, 0.2193], ["Ga", 0.0, 0.0, 0.2193], ["Ga", 0.1667, 0.3333, 0.2193], ["Ga", 0.3333, 0.6667, 0.2193], ["Ga", 0.3333, 0.1667, 0.2193], ["Ga", 0.5, 0.5, 0.2193], ["Ga", 0.6667, 0.8333, 0.2193], ["Ga", 0.5, 0.0, 0.2193], ["Ga", 0.6667, 0.3333, 0.2193], ["Ga", 0.8333, 0.6667, 0.2193], ["Ga", 0.8333, 0.1667, 0.2193], ["N", 0.1667, 0.6667, 0.2328], ["N", 0.3333, 1.0, 0.2328], ["N", 0.1667, 0.1667, 0.2328], ["N", 0.3333, 0.5, 0.2328], ["N", 0.5, 0.8333, 0.2328], ["N", 0.5, 0.3333, 0.2328], ["N", 0.6667, 0.6667, 0.2328], ["N", 0.8333, 1.0, 0.2328], ["N", 0.6667, 0.1667, 0.2328], ["N", 0.8333, 0.5, 0.2328], ["N", 0.0, 0.8333, 0.2328], ["N", 1.0, 0.3333, 0.2328], ["H", 0.3333, 1.0, 0.2543], ["H", 0.1667, 0.1667, 0.2543], ["H", 0.3333, 0.5, 0.2543], ["H", 0.5, 0.8333, 0.2543], ["H", 0.6667, 0.6667, 0.2543], ["H", 0.6667, 0.1667, 0.2543], ["H", 0.8333, 0.5, 0.2543], ["H", 0.0, 0.8333, 0.2543], ["H", 1.0, 0.3333, 0.2543], ["Y", 0.7401, 0.2129, 0.9251], ["Y", 0.0292, 0.565, 0.7108], ["O", 0.5095, 0.0837, 0.9264], ["Y", 0.3883, 0.8457, 0.655], ["O", 0.1585, 0.4939, 0.6882], ["O", 0.3441, 0.6999, 0.9569], ["O", 0.8149, 0.6847, 0.6281], ["O", 0.9518, 0.903, 0.8549], ["Zn", 0.7101, 0.3691, 0.7092], ["Zn", 0.4469, 0.1203, 0.8885], ["O", 0.1239, 0.5305, 0.751], ["O", 0.8154, 0.0719, 0.755], ["O", 0.55, 0.3781, 0.7766], ["O", 0.4944, 0.4926, 0.6285], ["O", 0.1811, 0.2853, 0.8546], ["O", 0.6264, 0.9833, 0.6819], ["Y", 0.7985, 0.8403, 0.9333], ["O", 0.9899, 0.9878, 0.6347], ["O", 0.4402, 0.8445, 0.8818], ["O", 0.4489, 0.3041, 0.8985], ["Y", 0.6643, 0.4407, 0.8733], ["O", 0.1972, 0.5827, 0.8447], ["O", 0.2583, 0.9689, 0.8967], ["Y", 0.1549, 0.0024, 0.9342], ["Y", 0.9328, 0.5995, 0.9332], ["O", 0.3444, 0.4684, 0.7982], ["O", 0.8599, 0.3163, 0.8014], ["O", 0.505, 0.4771, 0.9617], ["O", 0.1101, 0.2401, 0.7494], ["O", 0.9685, 0.3739, 0.9243], ["Y", 0.9833, 0.5016, 0.8292], ["O", 0.8523, 0.3882, 0.6801], ["Y", 0.9387, 0.3017, 0.7617], ["O", 0.3067, 0.1344, 0.6306], ["Zn", 0.6425, 0.6707, 0.6372], ["Y", 0.8359, 0.9931, 0.6643], ["O", 0.7683, 0.0048, 0.8383], ["O", 0.9283, 0.9401, 0.788], ["O", 0.9461, 0.6108, 0.7942], ["O", 0.37, 0.4603, 0.739], ["O", 0.5057, 0.0319, 0.7412], ["Y", 0.3971, 0.9998, 0.7799], ["O", 0.5322, 0.4762, 0.8452], ["O", 0.1713, 0.8327, 0.958], ["O", 0.3062, 0.4909, 0.8971], ["O", 0.4087, 0.462, 0.6817], ["Y", 0.9718, 0.1053, 0.8657], ["O", 0.6231, 0.7019, 0.9051], ["Y", 0.1036, 0.4734, 0.8884], ["O", 0.273, 0.0843, 0.7571], ["Y", 0.7224, 0.1726, 0.8347], ["O", 0.6988, 0.3188, 0.964], ["O", 0.1862, 0.3468, 0.6315], ["O", 0.6551, 0.346, 0.6329], ["Zn", 0.1035, 0.6897, 0.769], ["Y", 0.6331, 0.847, 0.8732], ["O", 0.2901, 0.7756, 0.7842], ["O", 0.5127, 0.7402, 0.831], ["Y", 0.3505, 0.813, 0.8376], ["Y", 0.3366, 0.8452, 0.9226], ["Y", 0.9496, 0.7963, 0.8159], ["O", 0.817, 0.1408, 0.9611], ["O", 0.1978, 0.3723, 0.9622], ["Y", 0.1963, 0.3231, 0.7054], ["Zn", 0.5634, 0.5076, 0.8067], ["O", 0.6286, 0.7868, 0.9619], ["O", 0.7396, 0.4311, 0.9149], ["O", 0.9849, 0.7138, 0.7404], ["O", 0.6643, 0.8462, 0.6324], ["O", 0.9262, 0.3183, 0.8597], ["O", 0.51, 0.0248, 0.6299], ["O", 0.3458, 0.6667, 0.6302], ["O", 0.8334, 0.1669, 0.6335], ["Y", 0.1481, 0.9551, 0.6579], ["O", 0.3239, 0.1553, 0.9616], ["Y", 0.4441, 0.5942, 0.9351], ["Zn", 0.2761, 0.2926, 0.8901], ["O", 0.1046, 0.1443, 0.9073], ["Y", 0.6653, 0.1753, 0.6582], ["Y", 0.063, 0.8035, 0.8753], ["O", 0.6162, 0.2234, 0.867], ["Y", 0.437, 0.3042, 0.6567], ["O", 0.8836, 0.5921, 0.8549], ["Y", 0.0229, 0.2189, 0.9409], ["Y", 0.8618, 0.546, 0.6494], ["Y", 0.9793, 0.0133, 0.7468], ["Y", 0.6406, 0.9524, 0.7283], ["O", 0.8396, 0.8922, 0.7083], ["O", 0.7039, 0.5499, 0.7173], ["O", 0.5466, 0.2416, 0.6892], ["Y", 0.5228, 0.3105, 0.9413], ["O", 0.29, 0.9099, 0.6866], ["Zn", 0.8774, 0.7402, 0.7087], ["O", 0.834, 0.6743, 0.9619], ["O", 0.7263, 0.6771, 0.7952], ["O", 0.8388, 0.4019, 0.7388], ["Zn", 0.5244, 0.5213, 0.715], ["Y", 0.7718, 0.5381, 0.7642], ["Y", 0.3449, 0.6155, 0.7677], ["O", 0.9906, 0.0103, 0.9608], ["O", 0.1226, 0.6691, 0.9037], ["Y", 0.693, 0.8622, 0.7985], ["O", 0.5556, 0.7862, 0.7594], ["O", 0.9633, 0.8024, 0.9151], ["Y", 0.3236, 0.2993, 0.7709], ["O", 0.5178, 0.0135, 0.8156], ["O", 0.9995, 0.5018, 0.628], ["O", 0.9852, 0.1877, 0.6863], ["O", 0.8012, 0.0212, 0.9019], ["O", 0.1611, 0.8341, 0.8323], ["Y", 0.3486, 0.499, 0.845], ["Zn", 0.3397, 0.5149, 0.6487], ["Y", 0.0191, 0.351, 0.655], ["O", 0.2005, 0.8335, 0.6305], ["O", 0.9832, 0.7054, 0.6807], ["O", 0.2529, 0.1598, 0.6893], ["Y", 0.3691, 0.0799, 0.7146]]}, "definitions": "The barrier for holes is the channel's valence edge less the insulator's, and that for electrons is the insulator's conduction edge less the channel's. By our own rule, the glass's valence edge passes over one filled level for every 20 anions, which in oxides usually puts it 0.2 to 0.7 eV under the highest, and with nitrogen can put it further. Its conduction edge passes over up to as many empty levels that are spread over fewer than ten atoms.", "run_times": ["r²SCAN and HSE06 on the channel's crystal (4 atoms): 11 s on 16 vCPUs (Intel Xeon).", "melt, quench and vibrations of the glass with PET-MAD, 6 runs (108 atoms): 1,676 to 2,705 s each on 4 vCPUs (AMD EPYC).", "r²SCAN relaxation of the glass in the DFT code, 6 runs (108 atoms): 111 to 340 s each on 16 vCPUs (Intel Xeon).", "levels of the glass in the DFT code, once with HSE06 and twice with dielectric-dependent PBE0, 6 runs (108 atoms): 413 to 805 s each on 16 vCPUs (Intel Xeon).", "melt and quench of the insulator on the channel with PET-MAD, 10 runs (285 atoms): 758 to 1,518 s each on 16 vCPUs (AMD EPYC, Intel Xeon).", "r²SCAN relaxation of the stack in the DFT code, 10 runs (375 atoms): 410 to 1,072 s each on 16 vCPUs (Intel Xeon)."]}